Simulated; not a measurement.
{"formula": "HfHSeBr", "space_group": "R3m", "property": "effective masses", "method": {"name": "r²SCAN+rVV10 without spin–orbit coupling or phonons, as the bare bands' conductivity masses, averaged over each edge's carriers at 300 K", "program": "The DFT code and BoltzTraP2 26.3.1", "known_error": "In our tests against HSE06 with spin–orbit coupling, r²SCAN's mean masses were 8% off for the electrons of 12 semiconductors and 13% off for the holes of nine, which were mostly too light."}, "notes": ["A carrier's mass is the harmonic mean over directions.", "The distance to the next band is the least at one k-point, among the states within 0.1 eV of the edge.", "Coordinates of k are in the reciprocal axes of the conventional cell.", "The remaining notes are on the crystal's structure and ground state.", "The gap in r²SCAN+rVV10 is typically 20 to 30% too narrow, by our tests.", "With spin–orbit coupling a gap in r²SCAN+rVV10 is usually too narrow, so it needn't be nearer the real one than the gap without."], "values": {"electron_mass_mₑ": 0.79, "electron_masses_by_direction_mₑ": {"in the ab plane": 1.2, "along c": 0.47}, "electron_density_of_states_mass_mₑ": 3.0, "effective_density_of_conduction_states_at_300_K_per_cm3": 1.3e+20, "conduction_bottom_at": "near k = (0.19, 0, 0.06)", "distance_to_the_next_conduction_band_eV": 0.43, "hole_mass_mₑ": 0.73, "hole_masses_by_direction_mₑ": {"in the ab plane": 0.56, "along c": 1.9}, "hole_density_of_states_mass_mₑ": 3.2, "effective_density_of_valence_states_at_300_K_per_cm3": 1.4e+20, "valence_top_at": "near k = (0.09, 0, 1.39)", "distance_to_the_next_valence_band_eV": 0.77}, "structure": {"cell": {"a": 3.561, "c": 20.461}, "sites": [["Hf", "3a", 0, 0, 0], ["H", "3a", 0, 0, 0.3385], ["Se", "3a", 0, 0, 0.5835], ["Br", "3a", 0, 0, 0.7606]], "relaxed_in": "r²SCAN+rVV10", "starting_structure": "a calculated one from the Alexandria database"}, "ground_state": {"method": "r²SCAN+rVV10", "program": "dft", "energy_above_hull_meV_per_atom": 0, "magnetic_order": "none"}, "notes_on_the_results": {"notes": ["The valence band comes within 0.02 eV of its top at a point near k = (0.05, 0.05, 1.5) too."]}, "run_times": {"this_property": ["r²SCAN+rVV10 single point with band energies, 7 runs (4 atoms, 196 k-points): from 5 s (bands at 2 k-points) to 24 s (bands at 224 k-points) on 4 vCPUs (Intel Xeon), summing to 1.8 min.", "BoltzTraP2, band interpolation and Boltzmann transport (4 atoms, 4 bands, 665 irreducible k-points): 49 s on 4 vCPUs (AMD EPYC).", "Together these used 10 vCPU-minutes."]}}